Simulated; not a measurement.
{"formula": "Ag2TaV2S6", "space_group": "P-1", "property": "relaxed structure and formation energy", "method": {"name": "r²SCAN", "program": "dft", "known_error": "On compounds other than oxides and halides in our tests, it missed measured formation enthalpies by 0.06 eV per atom and volumes by 1.6% on average. Its competing phases and elements may have used any of our builds. Put on one zero, their energies agreed within 0.13 meV per atom in nine of ten, but about one magnetic run in fifty ended in another state."}, "notes": ["A learned potential took the relaxation's first steps, and DFT finished it. No distortion of lower symmetry was looked for, except any that an order of spins or orbitals brings, so the crystal may be unstable against one.", "The values with spin–orbit coupling rest on a further run, with no atom moved and the spins started along c. All the others leave it out.", "The hull is built from a list of measured and predicted phases of these elements, in the same method. Most of those were relaxed by a learned potential and then loosely by DFT, which in a few left the potential's cell as it was.", "In our tests the cohesive energies of 22 transition metals missed by 0.4 eV per atom on average, and a compound carries its elements' errors in proportion.", "A label such as S1 counts that element's sites, in the structure's order.", "The formation energy is relative to fcc Ag, bcc Ta, bcc V and orthorhombic S₈.", "Our list of phases has no other structure of this formula, so none was compared.", "Its gap is called direct or indirect in the zone of the magnetic cell, which is twice as large as the crystal's primitive cell and folds its bands.", "r²SCAN can choose the wrong magnetic order, or give one to a crystal that really has none."], "caution": "Some of these results are doubtful; see the notes after them.", "values": {"formation_energy_eV_per_atom": -0.911, "energy_above_hull_meV_per_atom": 33, "cohesive_energy_eV_per_atom": 4.62, "band_gap_eV": 0.41, "gap_is_direct": false, "least_direct_gap_eV": 0.53, "density_g_per_cm3": 5.25, "volume_Å3_per_atom": 19.88, "magnetic_order": "antiferromagnetic", "kind_of_order_is_decided_in_this_method": true, "net_moment_μB_per_formula_unit": 0.0, "formation_energy_with_spin_orbit_eV_per_atom": -0.909, "band_gap_with_spin_orbit_eV": 0.4, "dimensions_of_bonding": 3, "is_polar": false, "nearest_neighbours_Å": {"V–S": 2.38, "Ag–S": 2.42, "Ta–S": 2.43}, "neighbours": {"Ag": "4 S (3 at 2.42 to 2.63 and 1 at 3.12 Å) and 2 Ag at 3.01 and 3.14 Å [AgS₄, with angles of 76 to 145°]", "Ta": "6 S (2 at 2.43, 2 at 2.45 and 2 at 2.47 Å) [TaS₆ octahedron]", "V": "6 S at 2.38 to 2.55 Å and 1 V at 3.16 Å [VS₆ octahedron, angles 85 to 98°]", "S1": "2 Ag at 2.42 and 3.12 Å, 1 Ta at 2.45 Å and 2 V at 2.47 and 2.48 Å", "S2": "1 Ta at 2.43 Å, 2 V at 2.44 and 2.55 Å and 1 Ag at 2.52 Å", "S3": "2 V at 2.38 and 2.42 Å, 1 Ta at 2.47 Å and 1 Ag at 2.63 Å"}, "shortest_distances_of_other_pairs_Å": {"Ag–V": 3.31, "Ta–V": 3.41}, "lowest_mixture_of_other_formulas": [{"formula": "Ag3TaS4", "space_group": "P-43m", "share_of_atoms": 0.485, "formation_energy_eV_per_atom": -0.575, "structure_is_by_analogy": true}, {"formula": "V3S4", "space_group": "C2/m", "share_of_atoms": 0.398, "formation_energy_eV_per_atom": -1.304, "structure_is_from": "the Materials Project"}, {"formula": "Ta2VS6", "space_group": "C2/m", "share_of_atoms": 0.068, "formation_energy_eV_per_atom": -1.188, "structure_is_from": "Alexandria"}, {"formula": "Ta4VS8", "space_group": "P6_3/mmc", "share_of_atoms": 0.049, "formation_energy_eV_per_atom": -1.327, "structure_is_by_analogy": true}], "energy_above_that_mixture_meV_per_atom": 33}, "structure": {"cell": {"a": 5.975, "b": 6.003, "c": 7.287, "alpha": 82.07, "beta": 73.96, "gamma": 60.51}, "sites": [["Ag", "2i", 0.2433, 0.2422, 0.4637], ["Ta", "1a", 0, 0, 0], ["V", "2i", 0.3465, 0.3487, 0.9979], ["S", "2i", 0.0738, 0.3343, 0.8022], ["S", "2i", 0.2682, 0.9982, 0.1976], ["S", "2i", 0.3977, 0.6714, 0.7885]], "relaxed_in": "r²SCAN", "before_relaxation": {"source": "a calculated one from the Alexandria database", "space_group": "C2/m", "cell": {"a": 5.717, "b": 10.126, "c": 7.795, "beta": 104.61}, "sites": [["Ag", "4g", 0, 0.1837, 0], ["Ta", "2c", 0, 0, 0.5], ["V", "4h", 0, 0.367, 0.5], ["S", "4i", 0.4063, 0, 0.7112], ["S", "8j", 0.1102, 0.1765, 0.318]]}}, "notes_on_the_results": {"notes": ["The crystal's relaxation began in space group C2/m with 11 atoms in the primitive cell, and didn't keep that symmetry.", "Through its 4 S, Ag shares a face with 1 V, an edge with 1 Ag, and corners with 4 Ta and 5 V. Through its 6 S, Ta shares edges with 6 V, and corners with 8 Ag. Through its 6 S, V shares a face with 1 Ag, edges with 3 Ta and 3 V, and corners with 5 Ag.", "Without a U, the gap in r²SCAN of a compound with moments on an open d shell can be several times too narrow."]}, "run_times": {"relaxation_and_ground_state": ["The learned potential PET-OMat, first guess at the structure, which DFT may not use (11 atoms): 9 s on 4 vCPUs (Intel Xeon).", "r²SCAN single point, 2 runs (11 atoms): 7 s (245 k-points, light settings) and 10 s (45 k-points, spin-polarised) on 4 vCPUs (AMD EPYC).", "r²SCAN single point, 40 runs (spin-polarised): from 8 s (11 atoms, 245 k-points, light settings) to 84 s (22 atoms, 120 k-points, light settings) on 16 vCPUs, summing to 18 min.", "r²SCAN relaxation, 18 runs (spin-polarised): from 15 s (11 atoms, 180 k-points, 2 steps) to 3.4 min (22 atoms, 60 k-points, 21 steps) on 16 vCPUs, summing to 20 min.", "r²SCAN single point with band energies, 4 runs (22 atoms, spin-polarised): from 20 s (32 k-points, bands at 15 k-points) to 2.2 min (90 k-points, bands at 38 k-points) on 16 vCPUs, summing to 4.3 min.", "r²SCAN+SOC single point with band energies (22 atoms, 32 k-points, bands at 15 k-points): 42 s on 16 vCPUs (AMD EPYC).", "Together these used 11 vCPU-hours."]}}